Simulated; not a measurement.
{"formula": "C13H13NO3S", "space_group": "P-1", "property": "Bader charges", "method": {"name": "r²SCAN+rVV10, with Bader's analysis of the density", "program": "our DFT code", "known_error": "In our tests on over 100 crystals, our DFT code's and VASP's mean charges of an element differed by 0.01 e in the median, and by about 0.3 e at most, in perchlorates, where our DFT code's match a calculation with all the electrons."}, "notes": ["Sites are numbered by element in the order of the structure's list, and are given only where an element's atoms differ by 0.05 e or more.", "A Bader charge is not an oxidation state: in a salt it's usually smaller, and in an alloy it also counts how the atoms share the space.", "Our own script averages the atoms' charges, and gives any maximum of the density on a bond between two like atoms of a non-metal or metalloid to those atoms.", "The remaining notes are on the crystal's structure and ground state.", "In a crystal of molecules, the gap in r²SCAN+rVV10 was typically 35 to 45% narrower than by G₀W₀ in our tests."], "values": {"mean_charges_e": {"C": 0.07, "H": 0.11, "O": -1.33, "N": -1.43, "S": 3.13}, "charges_of_unlike_sites_e": {"C1": -0.04, "C2": -0.02, "C3": 0.0, "C4": -0.04, "C5": -0.04, "C6": -0.02, "C7": 0.43, "C8": -0.01, "C9": -0.04, "C10": 0.37, "C11": -0.21, "C12": -0.01, "C13": 0.49, "H1": 0.09, "H2": 0.07, "H3": 0.08, "H4": 0.04, "H5": 0.04, "H6": 0.08, "H7": 0.08, "H8": 0.08, "H9": 0.1, "H10": 0.07, "H11": 0.12, "H12": 0.49, "H13": 0.08, "O1": -1.39, "O2": -1.19, "O3": -1.4}, "mean_basin_volumes_Å3": {"C": 10.8, "H": 6.1, "O": 16.8, "N": 13.2, "S": 5.7}}, "structure": {"cell": {"a": 8.103, "b": 8.698, "c": 8.875, "alpha": 101.6, "beta": 99.91, "gamma": 102.48}, "sites": [["C", "2i", 0.0268, 0.2452, 0.398], ["C", "2i", 0.0396, 0.0945, 0.3189], ["C", "2i", 0.0971, 0.0428, 0.7083], ["C", "2i", 0.1218, 0.7416, 0.5474], ["C", "2i", 0.1312, 0.7583, 0.0474], ["C", "2i", 0.1711, 0.6494, 0.134], ["C", "2i", 0.2447, 0.027, 0.6544], ["C", "2i", 0.2588, 0.8784, 0.5729], ["C", "2i", 0.259, 0.8968, 0.0546], ["C", "2i", 0.3373, 0.6764, 0.2243], ["C", "2i", 0.3597, 0.5325, 0.8007], ["C", "2i", 0.4253, 0.9268, 0.1463], ["C", "2i", 0.4653, 0.8164, 0.231], ["H", "2i", 0.001, 0.7377, 0.9779], ["H", "2i", 0.0739, 0.5423, 0.1347], ["H", "2i", 0.0901, 0.1612, 0.7701], ["H", "2i", 0.1317, 0.625, 0.4832], ["H", "2i", 0.1338, 0.3513, 0.4165], ["H", "2i", 0.1566, 0.0841, 0.279], ["H", "2i", 0.2291, 0.9843, -0.0101], ["H", "2i", 0.2702, 0.4656, 0.6889], ["H", "2i", 0.3229, 0.6418, 0.8513], ["H", "2i", 0.3761, 0.871, 0.5324], ["H", "2i", 0.3647, 0.4553, 0.8833], ["H", "2i", 0.4525, 0.6191, 0.4264], ["H", "2i", 0.4768, 0.9643, 0.8474], ["O", "2i", 0.312, 0.3259, 0.0858], ["O", "2i", 0.3757, 0.1676, 0.6766], ["O", "2i", 0.4452, 0.3144, 0.3559], ["N", "2i", 0.3753, 0.5661, 0.3157], ["S", "2i", 0.4319, 0.4034, 0.2352]], "relaxed_in": "r²SCAN+rVV10", "starting_structure": "a measured one from the Crystallography Open Database"}, "ground_state": {"method": "r²SCAN+rVV10", "program": "our DFT code", "energy_above_hull_meV_per_atom": 222, "magnetic_order": "none"}, "notes_on_the_results": {"notes": ["The remaining notes are on the crystal's structure and ground state.", "Its volume ends 7% smaller than in the measured structure from which it began. The calculation leaves out thermal and zero-point expansion."]}, "run_times": {"this_property": ["Our DFT code, r²SCAN+rVV10 single point with Bader charges (62 atoms, 96 k-points): 34 s on 16 vCPUs (Intel Xeon)."]}}